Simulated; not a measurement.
{"material": "amorphous Ge₂₆Si₁₄Te₆₀", "family": "selector and phase-change alloys", "design": {"base": "Te", "second": "Si", "second_percent": 14, "third": "Ge", "third_percent": 26, "fourth": null, "fourth_percent": 0}, "nominal_atomic_percent": {"Ge": 26.0, "Si": 14.0, "Te": 60.0}, "method": "One cell of this glass, which learned potentials quenched from the melt and DFT then relaxed. One cell's values scatter about the glass's. The melts were cooled under a load, which was chosen to bring six trial glasses near their measured densities. So fast a quench leaves more disorder than a real glass has, and the composition may really crystallise or unmix. VASP then calculated the cells in r²SCAN+rVV10 at one k-point, without spin. A cell counts as relaxed if no force is over 0.15 eV/Å. A learned potential proposes how the ions follow a strain or a field, and directions in which it slides are pinned. That can leave one cell's modulus a fifth too high. The moduli are Voigt's averages, an upper bound. Neighbours are counted within 0.4 Å of the sum of their covalent radii but not across four-membered rings, and their means are over the atoms. The mean bond length averages each kind of bond's median. The formation energy is from the elements' crystals and molecules, whose runs had their own cutoff and k-meshes, with no correction. The electrons' responses are plain r²SCAN's. The spectrum is of independent electrons on a finer mesh, with the empty bands raised by HSE06's shift. Tauc's line is fitted where α is 100,000 to 400,000 per cm. The index is at 1550 nm, from that spectrum alone. The index leaves out the defects' absorption, below the Tauc gap or under 0.25 eV in r²SCAN. A nearly gapless cell's index can be a fifth from the others'.", "check_against_measurements": {"summary": "Against measurements on chalcogenide films and glasses, this method's mean error, and its root-mean-square error in a change, were: density 3% low and 4% (32 cases, and 1 with no value); Young's modulus 14% low and 20% (32 cases); index 7% high and 11% (18 cases); dielectric constant κ 4% high and 24% (8 cases, and 2 with no value); Tauc gap 22% low and 29% (27 cases). Over amorphous materials of all sorts, they were 1% high and 2% for 50 bond lengths, and 1% high and 13% for 53 coordination numbers. Between like materials the Tauc gap did no better than predicting no change. There were too few cases to judge dielectric constant κ. No formation energy or thermal conductivity was compared.", "properties": {"density": {"bar": "met", "least_change_taken_as_resolved": "10%"}, "Young's modulus": {"bar": "missed, with an error in a change of 20%, against a bar of 13% and 44% for predicting no change", "least_change_taken_as_resolved": "22%"}, "refractive index": {"bar": "missed, with an error in a change of 11%, against a bar of 3.5% and 22% for predicting no change", "least_change_taken_as_resolved": "13%"}, "mean bond length": {"bar": "missed, with an error in a change of 2.7% among films, against a bar of 2% and 22% for predicting no change", "least_change_taken_as_resolved": "4%"}, "mean coordination number": {"bar": "missed, with an error in a change of 13% (15% among films), against a bar of 10% and 69% for predicting no change", "least_change_taken_as_resolved": "17%"}}, "failed": {"Tauc gap, between like materials": "an error in a change of 29%, against a bar of 9% and 24% for predicting no change"}}, "atoms_in_the_cell": {"Ge": 26, "Si": 14, "Te": 60}, "density_g_per_cm3": 4.922, "youngs_modulus_gpa": 23.111, "mean_coordination": 2.82, "mean_bond_length_angstrom": 2.635, "formation_energy_ev_per_atom": 0.044, "static_dielectric_constant": 17.502, "refractive_index": 3.783, "tauc_gap_ev": 0.647, "bulk_modulus_gpa": 16.897, "shear_modulus_gpa": 9.084, "electronic_dielectric_constant": 11.91, "hse06_gap_between_levels_at_gamma_ev": 0.846, "failures": [], "structure_from_the_learned_potential": {"cubic_cell_side_angstrom": 14.919, "positions_angstrom": {"Ge": [[2.037, 5.916, 8.744], [10.002, 1.922, 5.501], [11.191, 10.522, 7.431], [5.45, 9.36, 12.54], [8.761, 5.202, 7.857], [2.964, 12.021, 13.507], [7.128, 1.655, 2.018], [8.088, 5.517, 12.948], [9.548, 8.234, 1.15], [4.508, 8.612, 5.407], [12.834, 14.852, 4.309], [13.231, 11.877, 6.697], [10.515, 6.951, 7.107], [6.705, 12.226, 0.158], [7.474, 1.132, 9.594], [7.442, 14.529, 3.509], [7.667, 10.996, 3.873], [5.496, 4.535, 9.831], [6.517, 4.972, 2.023], [7.77, 9.225, 7.597], [11.251, 4.427, 13.356], [2.284, 8.473, 1.921], [1.718, 1.552, 1.068], [0.247, 12.827, 9.922], [3.584, 2.491, 3.748], [9.654, 14.398, 2.325]], "Si": [[6.518, 4.008, 11.957], [13.398, 8.479, 0.219], [13.69, 7.518, 8.019], [5.8, 12.813, 11.654], [14.026, 1.907, 13.662], [1.25, 14.801, 6.838], [0.42, 9.281, 4.679], [5.661, 6.849, 9.068], [9.364, 13.833, 7.297], [4.663, 6.236, 14.271], [14.517, 14.548, 13.463], [12.722, 4.882, 0.294], [2.21, 2.871, 7.638], [13.65, 10.91, 13.011]], "Te": [[0.105, 1.624, 8.239], [12.491, 2.676, 11.835], [6.974, 7.419, 14.345], [1.066, 3.057, 3.116], [0.581, 7.062, 3.591], [12.231, 13.873, 1.938], [11.44, 5.512, 2.305], [14.668, 6.35, 14.57], [8.367, 14.74, 0.115], [4.984, 3.722, 13.916], [13.557, 10.753, 3.703], [7.22, 14.543, 6.132], [9.056, 3.807, 14.677], [8.039, 7.049, 3.284], [6.066, 8.985, 3.082], [2.666, 10.338, 4.024], [12.959, 13.602, 8.872], [5.887, 3.667, 4.365], [4.481, 10.334, 0.127], [0.062, 10.415, 10.907], [11.015, 13.175, 5.455], [1.465, 2.843, 13.687], [7.214, 8.232, 10.388], [10.223, 6.129, 11.656], [3.495, 1.111, 6.274], [3.941, 11.227, 11.007], [2.986, 3.718, 10.064], [0.326, 9.39, 7.262], [0.218, 10.322, 0.095], [9.981, 0.739, 8.912], [3.93, 6.063, 1.764], [13.054, 2.475, 0.998], [1.941, 4.965, 6.283], [1.293, 14.524, 11.596], [12.464, 13.145, 13.086], [11.647, 8.533, 9.197], [9.281, 4.498, 5.338], [5.65, 10.62, 6.766], [5.866, 14.017, 9.415], [4.102, 0.806, 1.82], [12.165, 8.351, 2.528], [12.674, 2.322, 5.129], [3.374, 7.263, 12.466], [12.802, 6.034, 6.217], [3.487, 8.07, 8.751], [9.969, 9.076, 5.538], [9.011, 10.872, 1.456], [2.15, 12.804, 8.094], [7.997, 1.988, 11.962], [9.158, 11.685, 8.697], [6.694, 6.618, 6.78], [0.307, 13.856, 4.7], [0.707, 14.03, 0.77], [5.716, 12.679, 2.964], [14.708, 6.324, 9.982], [6.431, 2.946, 8.003], [7.757, 11.534, 12.467], [4.814, 14.104, 13.599], [11.8, 9.21, 13.315], [9.765, 2.073, 2.787]]}}, "structure_relaxed_by_dft": {"cubic_cell_side_angstrom": 14.966, "positions_angstrom": {"Ge": [[2.179, 5.996, 9.131], [9.924, 1.917, 5.564], [11.334, 10.511, 7.433], [5.497, 9.432, 12.532], [8.862, 5.209, 7.922], [2.897, 12.027, 13.553], [7.15, 1.544, 2.232], [8.153, 5.626, 12.881], [9.652, 8.325, 1.131], [4.378, 8.39, 5.246], [12.896, 14.835, 4.286], [13.317, 11.96, 6.664], [10.649, 6.968, 7.242], [6.582, 12.256, 0.2], [7.518, 1.185, 9.6], [7.46, 14.448, 3.706], [7.678, 11.022, 3.929], [5.547, 4.522, 9.738], [6.329, 4.941, 2.198], [7.751, 9.318, 7.593], [11.312, 4.447, 13.379], [2.037, 8.298, 1.84], [1.674, 1.561, 1.081], [0.285, 12.943, 9.915], [3.436, 2.657, 3.794], [9.686, 14.405, 2.422]], "Si": [[6.624, 4.086, 11.863], [13.472, 8.436, 0.209], [13.881, 7.539, 8.173], [5.781, 12.954, 11.762], [14.035, 1.885, 13.673], [1.271, 14.896, 6.789], [0.396, 9.237, 4.665], [5.75, 6.864, 8.993], [9.424, 13.753, 7.394], [4.715, 6.295, 14.138], [14.622, 14.604, 13.471], [12.76, 4.867, 0.299], [2.158, 2.975, 7.722], [13.754, 10.933, 13.003]], "Te": [[0.056, 1.644, 8.174], [12.51, 2.657, 11.847], [7.024, 7.496, 14.312], [0.925, 3.031, 3.141], [0.485, 6.956, 3.647], [12.279, 13.85, 1.92], [11.506, 5.503, 2.331], [14.747, 6.29, 14.642], [8.191, 14.909, 0.291], [5.074, 3.796, 13.808], [13.687, 10.793, 3.603], [7.168, 13.945, 6.277], [9.059, 3.905, 14.644], [8.111, 7.009, 3.208], [6.101, 8.968, 3.117], [2.663, 10.162, 3.855], [13.014, 13.645, 8.863], [5.248, 4.318, 4.641], [4.424, 10.279, 0.041], [0.177, 10.523, 10.916], [11.029, 13.181, 5.458], [1.4, 2.862, 13.776], [7.379, 8.263, 10.256], [10.339, 6.11, 11.614], [3.492, 1.235, 6.292], [3.93, 11.359, 11.051], [3.088, 3.529, 10.108], [0.366, 9.445, 7.249], [0.351, 10.185, 14.884], [10.002, 0.7, 8.925], [3.858, 6.12, 1.568], [12.976, 2.421, 0.921], [1.848, 5.149, 6.578], [1.334, 14.645, 11.593], [12.589, 13.177, 13.07], [11.828, 8.621, 9.259], [9.592, 4.582, 5.431], [5.18, 10.332, 7.02], [5.807, 14.193, 9.549], [4.189, 1.252, 1.729], [12.248, 8.35, 2.548], [12.57, 2.253, 5.092], [3.477, 7.298, 12.267], [12.945, 5.899, 6.519], [3.656, 8.241, 8.603], [10.163, 9.025, 5.564], [8.976, 10.919, 1.489], [2.204, 12.936, 8.094], [8.144, 2.086, 11.939], [9.351, 11.665, 8.866], [6.853, 6.659, 6.725], [0.373, 13.929, 4.633], [0.76, 14.065, 0.738], [5.639, 12.68, 3.085], [14.827, 6.503, 10.269], [6.535, 2.943, 7.896], [7.762, 11.68, 12.585], [4.708, 14.166, 13.719], [11.889, 9.242, 13.352], [9.711, 2.095, 2.848]]}}, "run_times": ["melt and quench on a learned NEP in LAMMPS, and an anneal on PET-MAD-S 1.6, 6 runs (100 atoms): 813 to 1,019 s each on 4 vCPUs (AMD EPYC).", "r²SCAN+rVV10 relaxation in VASP, 6 runs (100 atoms): 563 to 2,220 s each on 16 vCPUs (AMD EPYC, Intel Xeon).", "r²SCAN response to a field in VASP, 3 runs (100 atoms): 2,262 to 3,234 s each on 16 vCPUs (AMD EPYC, Intel Xeon).", "r²SCAN+rVV10 force constants in VASP, 3 runs (100 atoms): 664 to 1,184 s each on 16 vCPUs (AMD EPYC).", "r²SCAN+rVV10 elastic constants in VASP, 6 runs (100 atoms): 836 to 1,252 s each on 16 vCPUs (AMD EPYC, Intel Xeon).", "HSE06 levels in VASP, 4 runs (100 atoms): 110 to 237 s each on 16 vCPUs (AMD EPYC, Intel Xeon).", "r²SCAN optical spectrum in VASP, 4 runs (100 atoms): 447 to 585 s each on 16 vCPUs (AMD EPYC).", "r²SCAN response to a field in VASP, with no result: 95 s on 16 vCPUs (AMD EPYC)."]}